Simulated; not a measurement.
{"formula": "Rb4Ca3Cl10", "space_group": "I4/mmm", "property": "lattice thermal conductivity", "of": {"temperature_K": 300}, "method": {"name": "harmonic phonons by finite displacements in r²SCAN+rVV10", "program": "Our DFT code for the forces and phonopy 4.13 for the interpolation, with our own scripts for the force constants and sums", "known_error": "In our tests of r²SCAN, 11 of 136 crystals with a measured structure had an imaginary mode, and in 7 crystals whose lowest mode was at 20i to 73i cm⁻¹, VASP's lay within 9 cm⁻¹ of it."}, "notes": ["Wavevectors q are in the reciprocal axes of the conventional cell.", "The remaining notes are on the crystal's structure and ground state.", "The gap of a halide in r²SCAN+rVV10 is typically 25 to 35% too narrow, by our tests."], "structure": {"cell": {"a": 5.316, "c": 37.478}, "sites": [["Rb", "4e", 0, 0, 0.2992], ["Rb", "4e", 0, 0, 0.4307], ["Ca", "2a", 0, 0, 0], ["Ca", "4e", 0, 0, 0.1432], ["Cl", "4c", 0, 0.5, 0], ["Cl", "4e", 0, 0, 0.0712], ["Cl", "4e", 0, 0, 0.2142], ["Cl", "8g", 0, 0.5, 0.1398]], "relaxed_in": "r²SCAN+rVV10", "starting_structure": "a calculated one from the Alexandria database"}, "values": {"conductivity_W_per_m_K": null}, "ground_state": {"method": "r²SCAN+rVV10", "program": "our DFT code", "energy_above_hull_meV_per_atom": 21, "magnetic_order": "none"}, "notes_on_the_results": {"notes": ["No conductivity was calculated, since the Boltzmann equation needs every phonon to be real.", "There are imaginary modes at 2 of the 4 wavevectors that were calculated. The lowest calculated mode is 54i cm⁻¹ at q = (1/2, 1/2, 0). It has 100% of its kinetic energy on Cl, and moves the atoms mostly perpendicular to c. Cl moves furthest. So the crystal would distort at 0 K, unless zero-point motion prevents it. Heat can make such a structure stable, which harmonic phonons can't show."]}, "run_times": {"this_property": ["Our DFT code, r²SCAN+rVV10 single point (17 atoms, 72 k-points): 58 s on 4 vCPUs (Intel Xeon).", "Our DFT code, r²SCAN+rVV10 single point, 51 runs: from 19 s (17 atoms, 72 k-points) to 3.2 min (34 atoms, 36 k-points) on 16 vCPUs (Intel Xeon), summing to 45 min.", "Our DFT code, r²SCAN DFPT permittivity and Born charges with their ground state (17 atoms, 25 k-points, further k-points of its own for the field's response): 19 s on 16 vCPUs (Intel Xeon).", "phonopy, phonon spectrum and thermal properties from given force constants (17 atoms): 5 s on 4 vCPUs (AMD EPYC).", "phonopy, phonon density of states from given force constants (17 atoms): 3 s on 4 vCPUs (AMD EPYC).", "Together these used 12 vCPU-hours."]}}